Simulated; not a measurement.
{"formula": "MgFeTi(PO4)3", "space_group": "R3c", "property": "altermagnetism and spin splitting", "method": {"name": "r²SCAN+U (U = 2.5 eV on Fe and 1.4 eV on Ti)", "program": "dft", "known_error": "Its classing of a given order agreed with a second analysis for all 137 antiferromagnets in our tests, and r²SCAN overstated the largest splitting by 40% in the one metal that we set against photoemission (Yang et al., arXiv:2405.12575)."}, "notes": ["In the calculated order, spins are opposed in all of the Fe–Fe pairs at 6.00 Å and in none at 8.43 Å. The real crystal's pattern can be another.", "A mean splitting is over a k-mesh with points where symmetry allows no splitting, which in our tests made it typically 5% too low, and can hide most of a small one.", "The remaining notes are on the crystal's structure and ground state.", "In our tests on oxides, the gap in r²SCAN with a U missed measured ones by 0.5 eV on average, and was about as often too wide as too narrow.", "r²SCAN+U can choose the wrong magnetic order, or give one to a crystal that really has none."], "values": {"is_altermagnet": true, "largest_spin_moment_within_a_sphere_μB": 4.0, "wave_type": "g", "mean_splitting_in_the_top_1_eV_of_filled_states_eV": 0.006, "mean_splitting_in_the_bottom_1_eV_of_empty_states_eV": 0.003, "largest_splitting_in_those_filled_states_eV": 0.049, "is_clearly_below_other_sorts_of_order": true, "best_other_order_less_best_altermagnet_meV_per_magnetic_atom": 5.7}, "structure": {"cell": {"a": 8.553, "c": 20.486}, "sites": [["Mg", "6a", 0, 0, 0.0004], ["Fe", "6a", 0, 0, 0.1425], ["Ti", "6a", 0, 0, 0.3541], ["P", "18b", 0.0383, 0.3702, 0.4139], ["O", "18b", 0.0032, 0.1913, 0.8085], ["O", "18b", 0.0175, 0.1809, 0.4237], ["O", "18b", 0.1447, 0.463, 0.3535], ["O", "18b", 0.166, 0.4824, 0.7397]], "relaxed_in": "r²SCAN+U (U = 2.5 eV on Fe and 1.4 eV on Ti)", "starting_structure": "a calculated one from the Materials Project"}, "ground_state": {"method": "r²SCAN+U", "program": "dft", "energy_above_hull_meV_per_atom": 3, "magnetic_order": "antiferromagnetic"}, "notes_on_the_results": {"notes": ["It is an altermagnet, of g-wave type. No translation or inversion takes one spin's atoms to the other's, but a glide reflection does. So the two spins' bands are split, with a sign that changes across four surfaces through Γ. Of the orders that were searched, the best that isn't an altermagnet lies 5.7 meV per Fe higher. That compares the best order of each sort on the structure and k-points of the search's rougher runs, and so leaves out what each gains by relaxing. An order that alternates from cell to cell is no altermagnet. For each of the 3 distinct ways to double the cell, the one that is most like this order was also run, with no atom moved from this order's own relaxed structure. The lowest of those, which alternates across the (012) planes, lies 5.7 meV per Fe higher. The energy that is given for the best other order counts the lowest of the doubled cells too.", "The splittings leave out spin–orbit coupling, and are between each band and the same band of the other spin at its k-point. The largest splitting found in the top 1 eV of the filled states is 0.049 eV, between −0.74 and −0.69 eV from the valence top, at a point near k = (0.2, 0.2, 0.6). Bands are paired in order of energy, which understates a splitting where they cross. Here k is in the reciprocal axes of the conventional cell."]}, "run_times": {"this_property": ["r²SCAN+U single point, 4 runs (spin-polarised): from 48 s to 1.8 min (both of those: 72 atoms, 32 k-points) on 16 vCPUs, summing to 5.0 min."]}}